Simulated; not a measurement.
{"what": "Modifying a surface, as before an etch: S replaced by O, on a monolayer of MoS₂", "coverage": "1 exchange in the cell, which is 0.7 per nm², or 1/16 for each (1×1) cell of the unreconstructed face", "series": "The coverage changes, through 1, 4, 8, 12 and 16 in the cell.", "method": "Plane-wave PAW DFT in our DFT code, with a smooth cutoff centred on 570 eV, a Γ-centred 3×3 mesh, a dipole correction, and Gaussian smearing of 0.02 eV, extrapolated to zero. Slabs and gases were relaxed in r²SCAN+rVV10. RPBE, rev-vdW-DF2 and HSE06 are single points on the r²SCAN+rVV10 structures and lattice, and of those only rev-vdW-DF2 has dispersion. The cell keeps the untreated lattice, so a modified layer can be strained. Energies have no zero-point, thermal or spin–orbit terms, and none is a barrier. Each slab's energy had a search for lower electronic states, spin-polarised ones included (a lighter one in HSE06). Each gas is the lowest of a few shapes, in each functional's own lowest spin, which needn't be the measured ground state.", "starting_surface": "Mo₁₆S₃₂, over 139.5 Å². The sheet has the bulk crystal's lattice, and its lowest plane of atoms is held.", "search": "Basin hopping with short anneals, on the learned potentials PET-MAD-XS and PET-MAD-S (1.6), which have no spin, tried 9,040 structures, with the added atoms on the surface, in its bonds and beneath it. The lowest structures on like materials were also tried here, first on a learned potential. The surface's own atoms could move, but none was added or lost beyond the exchange, which fixes only the net composition. A structure didn't count if a molecule had come off, if two like added atoms had bonded, if one lay among the held atoms, or if it stood over 6 Å above the starting top. DFT calculated 1 of them and relaxed 1, with PET-MAD-S choosing the optimiser's steps. The lowest in this cell needn't be the real surface's form, nor one that it can reach.", "known_errors": "This surface's values haven't been checked against measurements. On elemental metals, r²SCAN+rVV10 overbound 14 measured adatoms by a mean 12% of their bonds (0.41 eV), and RPBE erred by 5%. Against nine measured enthalpies of reactions among main-group gases, the bare electronic energies were off by a mean 2% (0.16 eV) in r²SCAN+rVV10, 8% in RPBE, 5% in rev-vdW-DF2 and 2% in HSE06. Against four of tungsten's fluorides, which also lack spin–orbit coupling, r²SCAN+rVV10 overbound by a mean 7% (0.9 eV). Removal energies haven't been checked against measurements, and aren't etch rates. They can jump by several eV between coverages, with how well the hole heals. Of about 1,600 whose remaining atoms another calculation also reached, a fifth were over 10% lower with the rest in its lowest known form. RPBE's removal energies can be far below the others'. In one test each on Si, TiN and HfO₂, relaxing the slabs in RPBE at its own volume raised them by 1, 5 and 19% (up to 0.65 eV), which closed under a fifth of that difference. A second search, twice as hard and from another seed, ended over 0.05 eV a cell above or below the first in 3 of 78 plain overlayers, and in 33 of 76 rebuilt layers. Those 33 differed by a median 3% of the mean reaction energy (0.04 eV), and four by over 10%. On the same structures and one k-point, VASP differed from our DFT code by a mean 0.7% in both 173 reaction energies (0.01 eV) and 100 removal energies (0.03 eV).", "lowest_structure_in_r²SCAN+rVV10": "The added atoms lie on the surface, and break none of its back bonds.", "reaction_energies_eV (negative is downhill)": [{"reaction": "S(surface) + H₂O(g) → O(surface) + H₂S(g)", "mean_from_the_starting_surface": {"r²SCAN+rVV10": 1.1, "RPBE": 0.9, "rev-vdW-DF2": 1.11, "HSE06": 1.39}, "methods_on_its_sign": "they agree"}, {"reaction": "S(surface) + 1/2 O₂(g) → O(surface) + 1/2 S₂(g)", "mean_from_the_starting_surface": {"r²SCAN+rVV10": -0.56, "RPBE": -0.69, "rev-vdW-DF2": -0.55, "HSE06": -0.28}, "methods_on_its_sign": "they agree"}], "taking_off_an_atom": {"about": "The energy to take one atom of the surface into the gas, alone or with ligands from within 5 Å. PET-MAD-S ranked up to 12 unlike atoms that have enough within that reach, mostly with only their own and the nearest others, and DFT relaxed what the easiest of those left behind. That had no further search, so each value is an upper bound on its reaction's energy in this cell. A lone atom was taken from a modified site. Bonds and moves are net changes, since a like atom can drop into the hole. Only these products were tried.", "from_the_starting_surface": [{"leaves_as": "S(g)", "its_unpaired_electrons_in_r²SCAN+rVV10": 2, "energy_eV": {"r²SCAN+rVV10": 6.11, "RPBE": 5.17, "rev-vdW-DF2": 6.06, "HSE06": 5.93}, "methods_on_the_sign": "they agree", "bonds_cut": {"Mo–S": 3}, "atoms_tried": 1, "largest_move_of_the_rest_Å": 0.07}]}, "the_modified_layer": {"about": "All in r²SCAN+rVV10, as means over each group. For the surface's own atoms, two numbers are the values before and after the modification. Bonds are judged by distance. A back bond joins two of the starting surface's atoms, other than H and terminal groups, and counts as broken once it's 25% longer or another atom has gone into it. ICOHP (more negative for a stronger covalent bond, and not a bond energy) and the bond order ICOBI come from our DFT code's own, still provisional projection, and compare only between bonds of the same elements. Bader's charges are left out where their basins are in doubt. Löwdin's depend on the projection, and show only trends.", "added_atoms": [{"atoms": "1 O, bonded to 3 Mo", "height_over_those_Å": 1.09, "Bader_charge_e": -1.05, "Löwdin_charge_e": -0.63, "O–Mo": {"length_Å": 2.082, "ICOHP_eV": -3.74, "ICOBI": 0.56}}], "lowest_and_highest_added_atom_over_the_starting_top_Å": [-0.47, -0.47], "mean_distance_to_the_nearest_like_added_atom_Å": {"O": 12.69}, "the_surface's_atoms": [{"atoms": "3 Mo, bonded to 1 O of the added atoms", "rise_Å": -0.01, "Bader_charge_e": [1.33, 1.46], "change_of_Löwdin_charge_e": 0.15, "back_bonds_an_atom": {"before": 6.0, "kept": 5.0, "lost_in_the_exchange": 1.0}, "kept_back_bonds": {"to": "S", "length_Å": [2.404, 2.403], "ICOHP_eV": [-3.46, -3.48], "ICOBI": [0.652, 0.662]}}], "broken_back_bonds_in_the_cell": 0}, "levels_eV": {"about": "The edges are the highest filled and lowest empty levels on the mesh, from the vacuum over the top face.", "edges": {"r²SCAN+rVV10": {"before": {"whole_slab": [-6.16, -4.4]}, "after": {"whole_slab": [-6.13, -4.5]}}, "HSE06": {"before": {"whole_slab": [-6.38, -4.23]}, "after": {"whole_slab": [-6.4, -4.35]}}}, "rise_of_the_vacuum_level_over_the_held_atoms'_potential": {"r²SCAN+rVV10": 0.07, "RPBE": 0.07, "rev-vdW-DF2": 0.07, "HSE06": 0.08}}, "other_structures": {"others_that_r²SCAN+rVV10_relaxed_to_within_0.01_to_0.2_eV_a_cell": 0}, "structure": {"about": "Relaxed in r²SCAN+rVV10, in Cartesian Å, and without its 0 deepest atoms.", "cell": [[12.693, 0.0, 0.0], [-6.346, 10.992, 0.0], [0.0, 0.0, 23.0]], "added": ["O 1.59 0.92 4.65"], "others": ["S 7.93 6.42 5.12", "S 6.34 3.66 5.12", "S 4.76 6.41 5.12", "S 7.93 0.92 5.12", "S 9.52 3.66 5.12", "S -1.59 6.41 5.12", "S -3.19 9.20 5.12", "S 4.72 0.92 5.12", "S 6.37 9.20 5.12", "S 3.15 3.63 5.12", "S 0.02 3.63 5.12", "S 1.59 6.41 5.12", "S 11.15 0.92 5.12", "S 3.18 9.16 5.12", "S 0.00 9.16 5.12", "Mo -3.18 7.34 3.57", "Mo 6.35 7.34 3.57", "Mo 6.34 1.83 3.57", "Mo -1.58 4.58 3.57", "Mo 9.53 1.83 3.57", "Mo 4.76 4.58 3.57", "Mo 7.93 4.58 3.57", "Mo 3.17 7.33 3.57", "Mo 1.59 10.08 3.57", "Mo 0.00 7.33 3.57", "Mo -1.59 10.08 3.56", "Mo 1.59 4.57 3.56", "Mo 4.77 10.08 3.56", "Mo -4.76 10.14 3.56", "Mo 3.12 1.80 3.55", "Mo 0.05 1.80 3.55", "S 7.93 6.41 2.01", "S 7.93 0.92 2.01", "S 6.35 3.67 2.01", "S 4.76 6.41 2.01", "S 9.52 3.67 2.01", "S -1.59 6.41 2.01", "S 0.00 9.16 2.01", "S 3.17 9.16 2.01", "S 1.59 6.41 2.01", "S -3.17 9.16 2.01", "S 6.35 9.16 2.01", "S 3.17 3.67 2.01", "S 4.76 0.92 2.01", "S 11.10 0.92 2.01", "S 0.00 3.67 2.01", "S 1.59 0.92 2.00"]}, "run_times": ["r²SCAN+rVV10 relaxation of the starting surface in our DFT code, with other functionals' single points (48 atoms): 445 s on 16 vCPUs (AMD EPYC).", "r²SCAN+rVV10 relaxations of a gas in our DFT code, with other functionals' single points, 5 runs (1 to 3 atoms): 143 to 800 s each on 8 vCPUs (AMD EPYC).", "r²SCAN+rVV10 relaxations with the treatment undone, in our DFT code (48 atoms): 88 s on 16 vCPUs (AMD EPYC 9755).", "r²SCAN+rVV10 relaxations of the surfaces that products leave behind, in our DFT code, with other functionals' single points (47 atoms): 593 s on 16 vCPUs (AMD EPYC).", "HSE06 single points in our DFT code, from r²SCAN+rVV10's states, 2 runs (47 to 48 atoms): 44 to 60 s each on one H100.", "basin hopping on the learned potentials PET-MAD-XS and PET-MAD-S (1.6), 2 runs (48 atoms): 514 to 568 s each on 16 vCPUs (AMD EPYC, Intel Xeon).", "r²SCAN+rVV10 relaxations of a coverage's candidates in our DFT code, with other functionals' single points (48 atoms): 497 s on 16 vCPUs (AMD EPYC).", "relaxations with a learned potential, and not DFT (48 atoms): 1 s on one shared H100.", "a look for atoms to remove, on the learned potential PET-MAD-S (1.6): 1 s on 16 vCPUs (AMD EPYC)."]}